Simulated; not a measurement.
{"formula": "K4PaNp3O12", "space_group": "C2/m", "property": "band gap", "method": {"name": "HSE06, without phonons or spin–orbit coupling", "program": "dft", "known_error": "We have no test on such magnets, and in our tests on four magnetic dioxides of actinides HSE06 missed the measured gap by 0.3 eV on average."}, "notes": ["Whether the gap is direct is left open, since the calculated cell is nearly 4 copies of a smaller one, whose bands it folds together.", "Spin–orbit coupling, which is left out, splits a partly filled f shell, and may change this gap markedly.", "The remaining notes are on the crystal's structure and ground state.", "Few compounds of Pa have been made, so a missing competing phase is likelier than usual.", "A partly filled 5f shell has several states in r²SCAN, and a calculation can end in one that is up to 0.1 eV per atom above the lowest, with another gap and another ranking of the magnetic orders. An order of the 5f electrons can distort a crystal far more here than it really does: in our tests it strained a cubic one by 3.5%.", "The ground state's moments on neptunium are the spins alone, without the orbital moments that spin–orbit coupling brings. The real moments on neptunium, and their order, may be quite different, or they may vanish.", "r²SCAN puts the filled 5f levels of neptunium too high and the empty ones too low, so the real gap may be much wider than r²SCAN's, as it was by 1.5 to 2 eV in our tests of three dioxides.", "r²SCAN can choose the wrong magnetic order, or give one to a crystal that really has none."], "caution": "The crystal's structure or ground state is in some doubt; see the notes after the results.", "structure": {"cell": {"a": 12.159, "b": 8.61, "c": 8.609, "beta": 134.89}, "sites": [["K", "4e", 0.25, 0.25, 0], ["K", "4f", 0.25, 0.25, 0.5], ["Pa", "2a", 0, 0, 0], ["Np", "2b", 0, 0.5, 0], ["Np", "2c", 0, 0, 0.5], ["Np", "2d", 0, 0.5, 0.5], ["O", "4g", 0, 0.258, 0], ["O", "4h", 0, 0.2348, 0.5], ["O", "4i", 0.0059, 0, 0.252], ["O", "4i", 0.2516, 0, 0.2444], ["O", "4i", 0.2581, 0, 0.7623], ["O", "4i", 0.4964, 0, 0.7331]], "relaxed_in": "r²SCAN", "starting_structure": "a calculated one from the Alexandria database"}, "values": {"band_gap_eV": 3.01, "gap_type": null, "least_direct_gap_eV": null, "band_gap_with_spin_orbit_eV": null}, "ground_state": {"method": "r²SCAN", "program": "dft", "energy_above_hull_meV_per_atom": 37, "band_gap_eV": 0.6, "band_gap_with_spin_orbit_eV": 0.45, "magnetic_order": "ferrimagnetic", "kind_of_order_is_decided_in_this_method": false}, "notes_on_the_results": {"notes": ["HSE06 with spin–orbit coupling isn't set up here for magnets. The change that the coupling makes in r²SCAN would leave a gap of 2.86 eV, but what it does to this partly filled shell there needn't hold in HSE06.", "The remaining notes are on the crystal's structure and ground state.", "The crystal's relaxation began in space group Im-3m with 20 atoms in the primitive cell, and didn't keep that symmetry.", "The magnetic order is undecided, since most of the net moment is that of Np spins, alone or in chains or layers, on which the other spins' couplings largely cancel, and no order was obtained that differs only in that these alternate.", "Against the structure on which the magnetic orders were first compared, the lowest one's relaxation shifts atoms by up to 0.13 Å."]}, "run_times": {"this_property": ["HSE06 single point with band energies, 2 runs (20 atoms, 3×3×3 k-mesh, bands at 8 k-points, spin-polarised): 9.5 to 67 min each on 16 vCPUs (Intel Xeon).", "PBEsol+U single point, 2 runs (20 atoms, 2×2×2 k-mesh, spin-polarised): 17 to 74 s each on 4 vCPUs (AMD EPYC).", "PBEsol+U search for the lowest filling of the orbitals (20 atoms, 2×2×2 k-mesh, spin-polarised, light settings): 2.7 min on 4 vCPUs (AMD EPYC).", "Together these used 21 vCPU-hours."]}}